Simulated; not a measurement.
{"formula": "Zr2Ni2IrPtAl2", "space_group": "P-4m2", "property": "electric field gradients and quadrupole couplings", "method": {"name": "r²SCAN", "program": "our DFT code", "known_error": "These runs use our DFT code's usual PAW data, as the ground state did."}, "notes": ["The gradients are for atoms at rest. Vzz is the tensor's principal value of largest size. A coupling is the size of eQVzz/h, for the isotope's tabulated quadrupole moment Q (Stone, IAEA, INDC(NDS)-0833, 2021). A site's number counts its element's sites in the structure's order.", "Spin–orbit coupling is left out, which can move the gradients at and beside Ir and Pt. In our tests it moved some heavy elements' by next to nothing, and Bi's in Bi₂Se₃ by over half.", "We haven't compared a gradient at Pt with measurement, so the known error doesn't cover it."], "caution": "Some of these results are doubtful; see the notes after them.", "values": {"sites": {"Zr": {"Vzz_1e21_V_per_m2": -1.22, "asymmetry": 0.11, "isotope": "91Zr", "quadrupole_coupling_size_MHz": 5.21, "highest_NQR_line_MHz": 1.56}, "Ni1": {"Vzz_1e21_V_per_m2": -4.37, "asymmetry": 0.01, "isotope": "61Ni", "quadrupole_coupling_size_MHz": 17.1, "highest_NQR_line_MHz": 8.55}, "Ni2": {"Vzz_1e21_V_per_m2": -2.54, "asymmetry": 0.04, "isotope": "61Ni", "quadrupole_coupling_size_MHz": 9.95, "highest_NQR_line_MHz": 4.98}, "Ir": {"Vzz_1e21_V_per_m2": 0.71, "asymmetry": 0.77, "Vzz_axis": "along c", "isotope": "191Ir", "quadrupole_coupling_size_MHz": 14.1, "highest_NQR_line_MHz": 7.69}, "Pt": {"Vzz_1e21_V_per_m2": -2.88, "asymmetry": 0.02}, "Al": {"Vzz_1e21_V_per_m2": -0.4, "asymmetry": 0.06, "isotope": "27Al", "quadrupole_coupling_size_MHz": 1.43, "highest_NQR_line_MHz": 0.43}}}, "structure": {"cell": {"a": 4.383, "c": 6.397}, "sites": [["Zr", "2g", 0, 0.5, 0.2484], ["Ni", "1a", 0, 0, 0], ["Ni", "1c", 0.5, 0.5, 0.5], ["Ir", "1b", 0.5, 0.5, 0], ["Pt", "1d", 0, 0, 0.5], ["Al", "2g", 0, 0.5, 0.7542]], "relaxed_in": "r²SCAN", "starting_structure": "a calculated one from the Open Quantum Materials Database"}, "ground_state": {"method": "r²SCAN", "program": "our DFT code", "energy_above_hull_meV_per_atom": 67, "magnetic_order": "antiferromagnetic", "kind_of_order_is_decided_in_this_method": false}, "notes_on_the_results": {"notes": ["At Ir, a coarser mesh of k-points changes the gradient by 5%.", "By Löwdin's projections in our DFT code, Ir's d orbitals hold 8.05 electrons, and dxy + dx²−y² − (dxz + dyz)/2 − dz² is −0.03, with z along the axis of Vzz. These counts move charge from anions to cations, so they compare only between sites with like neighbours, and to about 0.03 electron. A positive imbalance makes Vzz more positive, but uneven p orbitals, which aren't counted, often outweigh it.", "The gradient at Pt is what is left of large parts that cancel.", "The gradient at Ir is less sure than the known error says.", "The gradient at Ni1 and Ni2 is less sure than the known error says. In our repeats of gradients over 0.3 × 10²¹ V/m² that passed our other checks, our DFT code's and VASP's sizes differed by over a quarter at 17 of 48 sites of Ni, against 4% of the sites of most other elements.", "At Zr, Ni1, Ni2, Pt and Al, a coarser mesh of k-points may change the gradient by up to a quarter, or by 0.04 × 10²¹ V/m² where it is small.", "The gradients are those of the magnetic state, whose order, uneven filling of the orbitals or slight distortion can give a site a gradient or an asymmetry that the structure's symmetry forbids. Where it makes a site's atoms differ, the largest is given. Vzz runs from −1.22 to −1.01 at Zr and from −0.40 to −0.37 at Al. An NQR line leaves out the hyperfine field of that order, which would split it.", "The remaining notes are on the crystal's structure and ground state.", "Only some starts reach its moments, and DFT often gives such a metal moments that the real one lacks, so this one's may not be real."]}, "run_times": {"this_property": ["Our DFT code, r²SCAN single point with electric field gradients (16 atoms, 770 k-points, spin-polarised): 4.3 min on 16 vCPUs (Intel Xeon).", "Our DFT code, r²SCAN single point with electric field gradients on a coarser k-mesh as a check (16 atoms, 360 k-points, spin-polarised): 80 s on 16 vCPUs (Intel Xeon).", "Our DFT code, r²SCAN single point (16 atoms, 384 k-points, spin-polarised): 1.7 min on 16 vCPUs (AMD EPYC).", "Together these used 2.0 vCPU-hours."]}}